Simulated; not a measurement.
{"formula": "Rb4P2S6·6H2O", "space_group": "P2_1/c", "property": "effective masses", "method": {"name": "r²SCAN without spin–orbit coupling or phonons, as the bare bands' conductivity masses, averaged over each edge's carriers at 300 K", "program": "The DFT code and BoltzTraP2 26.3.1", "known_error": "We have no test on bands as narrow as its holes', whose masses depend strongly on the functional, and whose real carriers often hop as small polarons, while in our tests the electrons' masses of 12 semiconductors were 8% off HSE06's."}, "notes": ["A carrier's mass is the harmonic mean over directions.", "The distance to the next band is the least at one k-point, among the states within 0.1 eV of the edge.", "A density-of-states mass gives the effective density of states at 300 K, and can lie under the conductivity mass where a band isn't parabolic.", "Coordinates of k are in the reciprocal axes of the conventional cell.", "The remaining notes are on the crystal's structure and ground state.", "The gap in r²SCAN is typically 20 to 30% too narrow, by our tests."], "values": {"electron_mass_mₑ": 1.5, "electron_masses_by_direction_mₑ": {"along b": 1.2, "at 4° from [10−1]": 1.2, "at 4° from [101]": 2.7}, "electron_density_of_states_mass_mₑ": 2.1, "effective_density_of_conduction_states_at_300_K_per_cm3": 7.9e+19, "conduction_bottom_at": "near k = (0.23, 0, 0.34)", "distance_to_the_next_conduction_band_eV": 0.0, "hole_mass_mₑ": 21, "hole_masses_by_direction_mₑ": {"along c": 16, "along b": 19, "normal to the bc plane": 38}, "hole_density_of_states_mass_mₑ": 13, "effective_density_of_valence_states_at_300_K_per_cm3": 1.2e+21, "valence_top_at": "Γ", "distance_to_the_next_valence_band_eV": 0.0}, "structure": {"cell": {"a": 9.101, "b": 12.833, "c": 9.164, "beta": 114.94}, "sites": [["Rb", "4e", 0.1077, 0.1881, 0.1766], ["Rb", "4e", 0.3516, 0.6343, 0.8984], ["H", "4e", 0.2214, 0.5507, 0.4722], ["H", "4e", 0.3734, 0.6238, 0.5455], ["H", "4e", 0.3956, 0.0304, 0.1647], ["H", "4e", 0.3796, 0.1553, 0.8321], ["H", "4e", 0.4121, 0.158, 0.0141], ["H", "4e", 0.4565, 0.605, 0.2532], ["P", "4e", 0.1127, 0.5007, 0.1179], ["O", "4e", 0.2951, 0.5848, 0.5718], ["O", "4e", 0.4253, 0.1023, 0.2036], ["O", "4e", 0.4432, 0.1904, 0.9345], ["S", "4e", 0.0466, 0.0585, 0.7867], ["S", "4e", 0.1819, 0.652, 0.1584], ["S", "4e", 0.2728, 0.0914, 0.5773]], "relaxed_in": "r²SCAN", "starting_structure": "a calculated one from the Materials Project"}, "ground_state": {"method": "r²SCAN", "program": "dft", "energy_above_hull_meV_per_atom": 6, "magnetic_order": "none"}, "run_times": {"this_property": ["r²SCAN single point with band energies, 7 runs (60 atoms, 12 k-points): from 11 s (bands at 2 k-points) to 1.8 min (bands at 320 k-points) on 16 vCPUs (AMD EPYC), summing to 7.4 min.", "BoltzTraP2, band interpolation and Boltzmann transport (60 atoms, 14 bands, 434 irreducible k-points): 12 s on 4 vCPUs (AMD EPYC).", "Together these used 2.0 vCPU-hours."]}}